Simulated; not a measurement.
{"material": "amorphous In₇₁Ga₂₃Sn₆ oxide", "nominal_atomic_percent": {"Ga": 9.09, "In": 28.06, "O": 60.47, "Sn": 2.37}, "how_its_cells_were_made": "The learned potential PET-MAD-S 1.6 cooled 6 melts of about 100 atoms (starting temperature 3200 to 3600 K) at 70 to 240 K/ps, with its pressure corrected to DFT's, to 45% of their starting temperature, and then to 300 K in a few ps. VASP, in r²SCAN+rVV10 without spin, then relaxed each glass's atoms and volume at 0 K. Springs kept the hot anions from pairing. So fast a quench leaves more disorder than a real glass has, and the composition may really crystallise or unmix.", "cell": "Number 2 of 6. One cell's values scatter about the glass's.", "atoms_in_the_cell": {"Ga": 9, "In": 29, "O": 63, "Sn": 3}, "structure": {"method": "A learned potential's quench, last relaxed in r²SCAN+rVV10 by our DFT code.", "cubic_cell_side_angstrom": 11.046, "positions_angstrom": {"Ga": [[8.44, 0.81, 6.16], [2.72, 6.91, 7.25], [8.5, 6.28, 3.75], [0.76, 10.94, 0.56], [1.07, 6.86, 4.54], [3.1, 3.84, 6.09], [5.23, 2.44, 1.14], [5.48, 2.04, 6.87], [8.63, 3.72, 5.91]], "In": [[6.1, 6.07, 7.47], [0.42, 1.26, 6.05], [3.15, 4.81, 2.89], [5.88, 4.95, 3.99], [9.61, 0.65, 2.94], [5.15, 7.78, 10.13], [0.13, 4.3, 2.8], [3.0, 7.3, 1.41], [9.55, 6.52, 6.89], [7.21, 0.33, 0.27], [10.57, 1.02, 9.19], [6.17, 9.77, 8.06], [3.78, 0.79, 9.71], [2.1, 9.29, 9.58], [4.01, 4.62, 9.46], [6.65, 8.33, 2.08], [10.45, 8.07, 1.99], [5.92, 11.03, 3.97], [0.4, 6.05, 10.69], [8.22, 4.31, 9.22], [0.08, 9.26, 7.08], [3.14, 1.83, 3.81], [4.02, 10.55, 1.69], [8.18, 9.08, 4.96], [3.5, 10.68, 6.7], [1.75, 3.28, 0.34], [6.41, 5.4, 0.67], [8.55, 8.28, 9.85], [1.46, 9.97, 3.8]], "O": [[6.73, 7.74, 8.54], [2.03, 3.08, 2.44], [4.42, 6.05, 0.05], [2.25, 0.4, 2.6], [6.17, 4.84, 9.38], [1.47, 5.12, 4.22], [6.99, 7.49, 0.17], [2.65, 7.42, 5.49], [7.54, 10.27, 6.58], [4.15, 6.66, 3.17], [4.37, 3.45, 7.41], [6.53, 10.4, 2.0], [4.33, 9.45, 9.31], [1.51, 8.01, 8.04], [9.56, 8.21, 8.03], [2.35, 0.13, 8.38], [9.92, 7.43, 0.13], [5.19, 0.69, 8.08], [4.6, 8.61, 1.14], [8.67, 8.39, 3.02], [0.6, 1.62, 10.98], [1.78, 4.58, 9.6], [10.87, 7.73, 5.6], [9.59, 2.17, 5.61], [1.71, 7.73, 10.91], [7.92, 4.97, 7.26], [4.86, 1.41, 2.71], [1.87, 5.49, 1.35], [7.89, 4.51, 4.41], [8.3, 4.72, 0.22], [6.95, 6.25, 2.66], [7.04, 2.42, 0.72], [3.75, 9.69, 3.83], [5.16, 4.15, 2.0], [7.26, 2.3, 6.55], [9.11, 2.48, 9.7], [10.99, 10.11, 1.96], [4.14, 3.81, 4.54], [8.01, 0.22, 4.3], [5.32, 6.25, 5.57], [9.16, 0.82, 0.9], [8.16, 7.07, 5.42], [0.58, 2.36, 7.92], [7.54, 10.12, 9.73], [1.33, 7.97, 3.02], [2.08, 5.11, 6.96], [9.74, 2.77, 2.66], [10.09, 0.1, 7.28], [1.61, 10.34, 5.93], [10.83, 4.16, 0.64], [5.1, 0.7, 0.2], [10.2, 6.14, 3.1], [4.69, 0.99, 5.45], [2.56, 10.61, 0.14], [6.21, 8.85, 4.16], [10.77, 11.02, 4.47], [3.79, 2.87, 10.73], [4.7, 9.01, 6.55], [0.08, 10.19, 9.96], [4.13, 6.46, 8.32], [2.12, 2.34, 5.55], [10.24, 5.42, 8.94], [10.35, 4.66, 6.3]], "Sn": [[9.12, 2.9, 0.71], [0.51, 4.29, 7.93], [4.47, 7.99, 4.77]]}}, "density": {"method": "The volume that VASP's r²SCAN+rVV10 gave after the learned potential's quench.", "known_error": "It was 4% from the measured density (root mean square) in 45 oxide glasses and dense films.", "g_per_cm3": 6.56}, "thermal_conductivity": {"method": "Calculated by the harmonic theory of Allen and Feldman, in r²SCAN+rVV10 without spin, by our plane-wave PAW DFT code. That relaxed the cell's atoms again at its volume, to 0.003 eV/Å, and found its force constants by perturbation theory, at 500 eV and Γ. They were interpolated to 4×4×4 wavevectors, with the long-ranged forces of the Born charges. A mode's diffusivity sums its couplings to the others by the heat flux, and we gave that sum's delta function a Gaussian's standard deviation of 0.97 meV, which is four spacings of the lower half of the modes. The modes have Bose–Einstein statistics, and the structure is frozen at every temperature. Anharmonicity, the long free paths of sound waves, any electrons' heat and a film's interfaces are left out.", "known_error": "It usually reads low, and it failed its check on films. For about 55 bulk oxide glasses at room temperature, it gave a median 0.8 of the measured value, and 0.65 to 1.1 for eight in ten. About a quarter of those were measured as diffusivities, which we multiplied by our own heat capacities. For 19 oxide and nitride films the median was 0.8 too, but that range was 0.5 to 1.6, and it predicted the changes between one laboratory's films no better than assuming none. In–Zn and In–Ga–Zn oxides read 0.45 to 0.75, and no oxide of Hf or Zr could be checked. Other temperatures are nearly unchecked, and the cold values can be much lower still, as Si₃N₄'s was at 100 K.", "at_300_k_w_per_m_k": 0.803, "along_x_y_and_z_at_300_k_w_per_m_k": [0.82, 0.793, 0.798], "by_temperature_w_per_m_k": {"100 K": 0.448, "150 K": 0.59, "200 K": 0.689, "250 K": 0.757, "300 K": 0.803, "400 K": 0.86, "500 K": 0.891, "600 K": 0.909}}, "dielectric_response": {"method": "Perturbation theory in r²SCAN+rVV10 by our DFT code, on a shifted 2×2×2 mesh, with the ions' part from the harmonic modes at Γ. One soft mode can dominate that part in a cell.", "known_error": "These weren't themselves checked against measurements. In 356 oxide cells both constants were a median 2% above those of a method in VASP, whose static constant erred by about 25% against measured oxides. That one was 1.6 to 1.8 times too high for five of nine films with much La or Zr, and only 0.4 to 0.6 of the four highest measured constants, those of Nb₂O₅, SrTa₂O₆, LaLuO₃ and a bismuth borate.", "electronic_dielectric_constant": 4.32, "static_dielectric_constant": 13.5, "mean_born_charges_e": {"Ga": 3.02, "In": 3.25, "O": -2.11, "Sn": 3.97}}, "notes_on_the_results": {"remarks": ["1 of the 6 melts showed Bragg peaks at first, and ended amorphous only when cooled again, faster."]}, "run_times": ["r²SCAN+rVV10 relaxation, perturbation theory with a field and Allen–Feldman sums in our DFT code (104 atoms): 663 s on 16 vCPUs (AMD EPYC)."]}